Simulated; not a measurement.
{"formula": "Ca5MgTe6", "space_group": "C2/m", "property": "point defect", "of": {"defect": "La on Ca's site", "site": ["Ca", "2a", 0, 0, 0]}, "method": {"name": "HSE06 supercell at one k-point, with the atoms held where r²SCAN+rVV10 left them after a search in PBEsol, and corrected for its size", "program": "VASP 6.6.1, with our DFT code for the band gap and the permittivities, and pydefect 0.10.1 for the correction"}, "notes": ["Charges from +1 to −3 were calculated, in a supercell of 48 atoms whose images lie 11.8 Å apart. There, at one mean-value k-point, away from Γ, VASP relaxed 22 defect structures with PBEsol, and then, with r²SCAN+rVV10, the best at each charge that the defect held. A relaxation stops, often at its first step in the second functional, once it is predicted to gain under 4 meV more in the first or 8 meV in the second, and that gain is counted. One that runs out of steps may have up to 50 meV left. The size correction (after Kumagai and Oba) uses a static permittivity of 13.2 to 13.5 by axis. Of three sites it is on the one that is lowest at a charge of +1, by 0.00 and 0.02 eV in PBEsol. Its other charges were started only there, and on another site its levels may differ.", "Only the nearest neighbours are listed, so longer bonds may be left out.", "The remaining notes are on the crystal's structure and ground state.", "The gap in r²SCAN+rVV10 is typically 20 to 30% too narrow, by our tests.", "With spin–orbit coupling a gap in r²SCAN+rVV10 is usually too narrow, so it needn't be nearer the real one than the gap without."], "caution": "Some of these results are doubtful; see the notes after them.", "structure": {"cell": {"a": 7.693, "b": 13.328, "c": 7.691, "beta": 109.49}, "sites": [["Ca", "2a", 0, 0, 0], ["Ca", "4g", 0, 0.3307, 0], ["Ca", "4h", 0, 0.166, 0.5], ["Mg", "2d", 0, 0.5, 0.5], ["Te", "4i", 0.2592, 0, 0.7438], ["Te", "8j", 0.2425, 0.3384, 0.7435]], "relaxed_in": "r²SCAN+rVV10", "starting_structure": "a calculated one from the Alexandria database"}, "values": {"host_band_gap_eV": 2.37, "stable_charges": null, "transition_levels": [{"charges": "+1/0", "above_valence_band_eV": null, "below_conduction_band_eV": null}]}, "ground_state": {"method": "r²SCAN+rVV10", "program": "our DFT code", "energy_above_hull_meV_per_atom": 21, "magnetic_order": "none"}, "repeats": [{"of": "the study of a defect in HSE06", "report": ["Where the record gives no value, any figure that this repeat has for it isn't a value either.", "Our DFT code repeated one HSE06 run for each charge that counts, on the structure that was picked from VASP's runs, with its own PAW files. Counting from the valence-band top, it has (+1/0) at 2.24 eV (2.26 eV). VASP's values are in brackets. The gap, the step from the supercell's k-point to the true valence-band top and the permittivity weren't repeated. Our DFT code's orbitals weren't examined, so VASP's runs decide which states count.", "VASP finds no acceptor level, and the states that our DFT code repeated give none.", "The repeat doesn't remove any doubt that the notes give."], "run_times": {"this_calculation": ["Our DFT code, HSE06 single point, 4 runs (48 atoms, 1 k-point): from 2.0 min (charged cell) to 5.3 min (spin-polarised, charged cell) on 16 vCPUs (Intel Xeon), summing to 15 min.", "pydefect, finite-size charge corrections, 2 runs: 2 s each on 4 vCPUs (Intel Xeon).", "Our DFT code, r²SCAN+rVV10 single point with band energies (12 atoms, 4×4×4 k-mesh, bands at 26 k-points): 16 s on 16 vCPUs (Intel Xeon).", "Together these used 4.0 vCPU-hours."]}}], "notes_on_the_results": {"notes": ["VASP then ran HSE06 on three of the defect's structures and on the perfect cell, with the atoms held. Those are the states that were stable in r²SCAN or might become so, with any other spin that lay lowest in PBEsol but that neither of the two could hold, and the hybrid hasn't tested any other charge. The valence-band top is the perfect cell's highest level, moved by r²SCAN's step from its k-point to the true top, and the gap of 2.4 eV is HSE06's by our DFT code. These values leave out spin–orbit coupling, which narrows the ground state's gap by 0.27 eV.", "The study in r²SCAN has these doubts. At a charge of 0 the electron settles on La, whose empty 4f levels r²SCAN puts too low, so that charge's energy and levels aren't settled. The hybrid ran only on its structures, so a level beside a charge of 0 isn't settled here either.", "As the Fermi level rises through the gap, the defect's charge seems to go from +1 to 0. (+1/0) isn't settled, and came out 2.26 eV above the valence-band top and 0.12 eV below the conduction-band bottom. No negative state was found to be stable in the gap (though the crossing (0/−1) lies only 0.17 eV inside the conduction band).", "Counting from the valence-band top, the study from r²SCAN+rVV10's energies, in the same gap, has (+1/0) at 2.21 eV. Not all of that study's levels are settled.", "At a charge of +1, it has 6 Te at 3.17 to 3.22 Å, where Ca had 6 Te at 3.14 to 3.24 Å. At a charge of 0, with one unpaired electron and 54% of the atoms' spin on one La, it has 6 Te at 3.18 to 3.25 Å, where Ca had 6 Te at 3.14 to 3.24 Å.", "Where La has a partly filled d or f shell, its levels are less sure, since its structures and spins come from semilocal functionals, and a hybrid too can misplace such a shell. At a charge of −1 the extra electrons spread widely from each of the search's usual starting structures that settled in PBEsol, whose conduction band lies too low. So four distorted starting structures were relaxed again at a k-point where that band lies 0.17 eV higher. None gave a settled structure with those electrons localised in the gap. A DX centre isn't ruled out."], "on_the_method": {"known_error": "Twenty donors' levels were 0.13 eV from measured ones on average, but the eight deeper than 0.1 eV were 0.3 off and the worst 1.2."}}, "run_times": {"this_property": ["Our DFT code, r²SCAN single point, 2 runs (12 atoms): 12 s (3×3×3 k-mesh) and 20 s (5×5×5 k-mesh) on 4 vCPUs (AMD EPYC).", "Our DFT code, r²SCAN single point with band energies (12 atoms, 3×3×3 k-mesh, bands at 73 k-points): 13 s on 16 vCPUs (AMD EPYC).", "Our DFT code, r²SCAN single point with band energies, 2 runs (12 atoms, 3×3×3 k-mesh): 17 s (bands at 23 k-points) and 18 s (bands at 32 k-points) on 4 vCPUs (AMD EPYC).", "Our DFT code, HSE06 single point with band energies, 2 runs (12 atoms, 3×3×3 k-mesh): 82 s (bands at 1 k-point) and 2.7 min (bands at 3 k-points) on 16 vCPUs (AMD EPYC).", "Our DFT code, r²SCAN single point with band energies (12 atoms, 4×4×4 k-mesh, bands at 4 k-points): 11 s on 4 vCPUs (AMD EPYC).", "Our DFT code, r²SCAN DFPT Γ-point phonons, permittivity and Born charges with their ground state (12 atoms, 36 k-points, further k-points of its own for the field's response): 73 s on 16 vCPUs (AMD EPYC).", "pydefect, finite-size charge corrections, 27 runs: 2 to 5 s each on 4 vCPUs, summing to 60 s.", "Its runs, timed or not, include those on the perfect crystal, and the semilocal search for the defect's structures."]}}